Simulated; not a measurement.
{"series": "recombinative desorption, as the crystal changes (reaction: OH* + H* → H₂O(g); face: (0001)-2×2 with N adatoms; cover of the other sites: H; site: an adatom and the nearest rest atom)", "what_changes": "the crystal", "about": "These values are gathered from the members' own records, and the series may have further members that aren't given here. A pair of members is compared in the methods that have both. The methods disagree on it if two put it in opposite orders, each by more than any stated margin, and it's otherwise too close to tell if one is within that margin. Signs are counted likewise. A percentage is null where the mean size is within the margin. Agreement between methods doesn't show that they're right.", "quantities": [{"quantity": "the reaction energy, in eV", "methods_and_checks": ["Plane-wave PAW DFT on slabs in the DFT code, with no zero-point terms. A learned potential proposed the structures, r²SCAN+rVV10 converged them, and any other method is a single point on those. This sort of step missed our check against measurements. Against 6 measured barriers to the desorption of H₂ from Si, Ge and diamond, and of HCl and HBr from Ge, with zero-point terms added and the lowest of our mechanisms for each, r²SCAN+rVV10 was off by 0.33 eV on average (15% of their mean size), and too high in 4. On the same structures the error was 0.34 eV (15%) in HSE06-D3(BJ), 0.43 eV (19%) in rev-vdW-DF2, 0.49 eV (21%) in RPBE. Of 8 differences over 0.3 eV between those cases, r²SCAN+rVV10 had the right sign in 8, and was off by 0.63 eV (39%) on average. Most of the references rest on desorption peaks with an assumed prefactor, and are uncertain by about 15%. The largest misses, on diamond, are each for one mechanism. RPBE has no dispersion term, so can put a state that dispersion binds, as it does a large adsorbed molecule, far too high. The methods' agreement is therefore also counted without it."], "members": [{"member": "AlN, at an adatom and the nearest rest atom (N–H and Al–OH)", "note": "Its own record lists a doubt.", "r²SCAN+rVV10": 4.33, "HSE06-D3(BJ)": 4.24, "rev-vdW-DF2": 4.06, "RPBE": 3.64, "ωB97M-V": 4.35}, {"member": "GaN, at an adatom and the nearest rest atom (N–H and Ga–OH)", "note": "Its own record lists a doubt.", "r²SCAN+rVV10": 3.61, "HSE06-D3(BJ)": 3.57, "rev-vdW-DF2": 3.28, "RPBE": 2.85, "ωB97M-V": 3.7}, {"member": "InN, at an adatom and the nearest rest atom (N–H and In–OH)", "note": "Its own record lists a doubt.", "r²SCAN+rVV10": 3.26, "HSE06-D3(BJ)": 3.2, "rev-vdW-DF2": 2.83, "RPBE": 2.36}], "agreement": {"margin": 0.03, "all methods but RPBE": {"on_each_member's_sign": {"agree": 3, "disagree": 0}, "on_each_pair's_order": {"agree": 3, "disagree": 0}}, "all methods": {"on_each_member's_sign": {"agree": 3, "disagree": 0}, "on_each_pair's_order": {"agree": 3, "disagree": 0}}, "HSE06-D3(BJ) against r²SCAN+rVV10": {"on_each_member's_sign": {"agree": 3, "disagree": 0}, "on_each_pair's_order": {"agree": 3, "disagree": 0}, "mean_difference": -0.0633, "mean_absolute_difference_as_percent_of_the_mean_size": 1.7, "mean_absolute_difference_in_changes_between_members_as_percent_of_their_mean_size": 4.7}, "rev-vdW-DF2 against r²SCAN+rVV10": {"on_each_member's_sign": {"agree": 3, "disagree": 0}, "on_each_pair's_order": {"agree": 3, "disagree": 0}, "mean_difference": -0.343, "mean_absolute_difference_as_percent_of_the_mean_size": 9.2, "mean_absolute_difference_in_changes_between_members_as_percent_of_their_mean_size": 15.0}, "ωB97M-V against r²SCAN+rVV10": {"on_each_member's_sign": {"agree": 2, "disagree": 0}, "on_each_pair's_order": {"agree": 1, "disagree": 0}, "mean_difference": 0.055, "mean_absolute_difference_as_percent_of_the_mean_size": 1.4, "mean_absolute_difference_in_changes_between_members_as_percent_of_their_mean_size": 9.7}, "RPBE against r²SCAN+rVV10": {"on_each_member's_sign": {"agree": 3, "disagree": 0}, "on_each_pair's_order": {"agree": 3, "disagree": 0}, "mean_difference": -0.783, "mean_absolute_difference_as_percent_of_the_mean_size": 21.0, "mean_absolute_difference_in_changes_between_members_as_percent_of_their_mean_size": 19.6}}}]}